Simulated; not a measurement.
{"property": "migration barrier of a dopant or an impurity", "host": "AlAs", "host_structure": "zinc-blende", "guest": "Sb", "defect": "interstitial Sb", "charge": -1, "unpaired_electrons": 0, "choice_of_charge": "A rough first look in r²SCAN tried the charges +3, +1, 0 and −1. This one was taken as the lowest of those over part of the gap. It needn't be the stable one at a given Fermi level.", "definition": "The highest point of the lowest path that was found on which the guest can travel without end in at least one direction, counted from the defect's lowest form (a form is a relaxed local minimum), at a fixed charge and spin. As for diffusion in equilibrium, the path needn't pass through that form, though a guest that starts there has to get out of it first. The guest may take a host atom's site while that atom stays beside it (within 3.3 Å for the lowest form, unless the path has a lower one, and about 4.7 Å on the way, or 0.3 Å more in the larger cell). It leaves out the energy to form the defect, and any trapping at others.", "method": "Plane-wave PAW DFT in our DFT code, on the host's r²SCAN lattice, with the supercell fixed and all atoms free. Forms were relaxed from many starts and joined by climbing-image elastic bands, in r²SCAN at 420 eV, in 64 sites with 2×2×2 k-points. The search then went on from its low forms and hops in 216 sites with one mean-value k-point. In all it took 116 relaxations and 77 bands in r²SCAN. r²SCAN's barrier is from single points on the deciding structures, at 520 eV with 2×2×2 k-points. HSE06's adds to each of those the change from r²SCAN to HSE06 in the 64-site cell, where both relaxed the forms and the bands. HSE06 had no search of its own. The barrier has no spin polarisation. Single points at 420 eV, with the searches' k-points, then tested the lowest form and the highest saddle against r²SCAN's triplet and, if that lay under 2.5 eV above, against a start with opposite spins. Warnings about magnetism can come from those. A charged cell has a uniform background, and no correction, which would nearly cancel in a barrier. There is no zero-point, thermal, spin–orbit or added dispersion term.", "known_errors": "Against measured barriers of interstitials, r²SCAN missed 13 in covalent semiconductors, mostly silicon, by 0.11 eV on average (at worst 0.75 too low); 5 of H, Li and He in TiO₂, SnO₂ and In₂O₃ by 0.42 eV on average (at worst 1.15 too low); and 10 loosely measured ones, most in nitrides, by 0.43 eV on average (at worst 1.15 too low). HSE06 did about as well. None was of a halogen or in HfO₂, ZrO₂ or Al₂O₃, and a measured barrier can include trapping or be along a harder direction. The search can miss a lower form or path. A second one, with other random starts and twice the effort, moved 3 of 97 barriers by over 0.1 eV. VASP, on the same structures, came within 0.02 eV of 18 r²SCAN barriers of closed-shell defects in hosts with a gap, on average, and 0.11 at worst.", "doubts": ["Some of these results are doubtful; see the notes after them."], "migration_barrier_eV": {"r2SCAN": 0.7, "HSE06": 0.74}, "r2SCAN_barrier_is_for_travel": "in all three dimensions", "directions": {"about": "These are r²SCAN's as relaxed, and those by extent count from form A. Directions and planes are in the conventional cell, and stand for their equivalents, which together may span more dimensions than one path does. All but the lowest had a lighter search, and so are upper bounds.", "r2SCAN_barriers_by_extent_of_travel_eV": {"in all three dimensions": 0.68}}, "path": {"about": "Structures and energies here are r²SCAN's as relaxed, before the final single points, and energies count from form A. A letter stands for all of a form's copies by symmetry, and a hop may be taken either way. Up to five of the lowest forms are listed, with those on the path. Other atoms than those named may lie well off their sites.", "forms": {"A": {"r2SCAN_energy_eV": 0.0, "is": "Sb between the sites, with a displaced As atom 2.6 Å from it. Nearest to the guest are 1 Al at 2.47 Å, 1 As at 2.59 Å, 2 Al at 2.69 Å and 1 As at 3.01 Å."}, "B": {"r2SCAN_energy_eV": 0.38, "is": "Sb 0.7 Å from a site of As, with a displaced As atom 2.5 Å from it. Nearest to the guest are 1 As at 2.54 Å and 3 Al at 2.58 to 2.63 Å."}, "C": {"r2SCAN_energy_eV": 0.49, "is": "Sb between the sites, with a displaced Al atom 2.5 Å from it. Nearest to the guest are 1 Al at 2.53 Å, 2 As at 2.60 to 2.63 Å and 2 Al at 3.07 to 3.14 Å."}, "D": {"r2SCAN_energy_eV": 0.53, "is": "Sb between the sites, with a displaced As atom 3.1 Å from it. Nearest to the guest are 1 Al at 2.52 Å, 1 As at 2.64 Å, 2 Al at 2.76 Å and 1 As at 3.06 Å."}}, "hops": [{"hop": 1, "between": ["A", "A"], "largest_moves": "Sb by 1.4 Å, As by 1.1 Å and As by 1.1 Å", "r2SCAN_energies_along_it_eV": [0.0, 0.33, 0.68, 0.53, 0.13, 0.0], "is_the_highest": true}, {"hop": 2, "between": ["A", "A"], "largest_moves": "Sb by 1.8 Å", "r2SCAN_energies_along_it_eV": [0.0, 0.24, 0.4, 0.52, 0.45, 0.25, 0.05]}, {"hop": 3, "between": ["A", "A"], "largest_moves": "As by 2.0 Å and Sb by 0.9 Å", "r2SCAN_energies_along_it_eV": [0.0, 0.12, 0.25, 0.41, 0.39, 0.18, 0.0]}], "a_sequence_of_hops_that_repeats": [1, 2, 3], "at_the_highest_saddle": "Nearest to the guest are 1 Al at 2.44 Å and 2 As at 2.76 Å."}, "r2SCAN_as_relaxed_by_sites_in_the_supercell_eV": {"64": 0.73, "216": 0.68, "64, for the larger cell's form and saddle": 0.73}, "structures": {"about": "The cells are the host's r²SCAN ones. The atoms are those within 4.5 Å of the guest, in Å from it, as r²SCAN relaxed them. The saddle needn't lie beside the lowest form.", "space_group": "F-43m (216)", "conventional_cell_ang": [[5.678, 0.0, 0.0], [0.0, 5.678, 0.0], [0.0, 0.0, 5.678]], "supercell_ang": [[0.0, 0.0, 17.034], [17.034, 0.0, 0.0], [0.0, 17.034, 0.0]], "lowest_form": ["Sb 0.00 0.00 0.00", "Al -0.82 0.83 -2.18", "As 1.83 -1.83 0.17", "Al -0.45 -2.38 1.16", "Al 2.39 0.45 1.16", "As -2.11 2.11 -0.40", "As 0.98 1.95 2.62", "As -1.95 -0.98 2.62", "Al -3.27 0.48 1.09", "Al -0.48 3.27 1.09", "As -2.02 -0.93 -3.32", "As 0.94 2.03 -3.32", "Al -0.49 0.49 3.96", "Al 2.57 -2.56 -1.91", "As -1.88 -3.74 -0.33", "As 3.74 1.88 -0.33", "Al -3.31 -2.32 -1.74", "Al 2.32 3.31 -1.74"], "highest_saddle": ["Sb 0.00 0.00 0.00", "Al 0.01 0.01 -2.44", "As -1.95 1.95 0.02", "As 1.95 -1.95 0.02", "Al -2.82 0.01 1.17", "Al 0.01 -2.82 1.17", "Al 2.83 -0.01 1.17", "Al -0.01 2.83 1.17", "As -1.45 -1.45 2.66", "As 1.46 1.46 2.66", "Al 0.00 0.00 4.01", "As -1.52 -1.52 -3.41", "As 1.54 1.54 -3.42", "Al -2.80 -2.80 -1.71", "Al 2.81 2.81 -1.71", "As -4.22 -1.39 -0.30", "As -1.39 -4.22 -0.30", "As 4.23 1.39 -0.30", "As 1.39 4.23 -0.30"]}, "notes_on_the_results": {"doubts": ["In r²SCAN a form with the displaced host atom further from the guest, or the host further rearranged, lies up to 0.6 eV below the lowest compact form. It isn't the zero here, so the barrier may be too low by that much, or the defect may break up before it travels."]}, "warnings_in_any_run_including_those_set_aside": {"cutoff_below_recommended": "The cutoff of 420 eV is below the recommended 500 eV.", "neb_end_point": "The last end point has a residual force of 0.0842 eV/Å, so the barrier from this end point is underestimated.", "lost_moment": "An atom or the cell lost its initial magnetic moment."}, "run_times": ["a first look at one charge, with several r²SCAN relaxations side by side, in our DFT code (65 atoms): 554 s on 16 vCPUs (AMD EPYC).", "a stretch of the search, which is many r²SCAN relaxations and elastic bands, in our DFT code, 5 runs (65 to 217 atoms): 3,441 to 6,631 s each on 16 vCPUs (AMD EPYC).", "r²SCAN single point, in our DFT code, 2 runs (65 atoms): 42 to 50 s each on 16 vCPUs (AMD EPYC).", "r²SCAN single point, at the higher cutoff and on the finer mesh, in our DFT code, 3 runs (217 atoms): 328 to 392 s each on 16 vCPUs (AMD EPYC).", "relaxations in r²SCAN and then in HSE06, in our DFT code (65 atoms): 226 s on 16 vCPUs (AMD EPYC).", "elastic bands in r²SCAN and then in HSE06, with their ends' relaxations, in our DFT code, 2 runs (65 atoms): 781 to 1,467 s each on 16 vCPUs (AMD EPYC).", "HSE06 single point, in our DFT code (65 atoms): 159 s on 16 vCPUs (AMD EPYC).", "r²SCAN single points that test a closed shell against spin-polarised states, in our DFT code (217 atoms): 883 s on 16 vCPUs (AMD EPYC).", "r²SCAN and HSE06 single points that test a closed shell against spin-polarised states, in our DFT code, 2 runs (65 atoms): 889 to 1,035 s each on 16 vCPUs (AMD EPYC)."]}